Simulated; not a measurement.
{"material": "amorphous Si₀.₇Y₀.₃O₁.₈₅ on InAlAs₂", "family": "amorphous insulators on silicon, germanium and other cubic channels", "design": {"channel": "InAlAs2", "host": "Si", "guest": "Y", "share": 0.3, "nitrogen": 0}, "what": "one periodic stack of amorphous Si₀.₇Y₀.₃O₁.₈₅ and InAlAs₂(001), with two interfaces", "formula": "Al24In24Y16As40O110Si37", "method": "A stack is periodic, with two abrupt interfaces on InAlAs₂(001), and has no native oxide, interlayer, hydrogen or fixed charge. Both of the channel's faces end in Al and In. The insulator has just enough extra anions to take the electrons of the faces' cut bonds. The channel is an unstrained, ordered cell of eight atoms, and not a random alloy. The insulator was melted and quenched between the faces by the learned potential PET-MAD, with every mass set to 25 u, under restraints that keep the channel whole, its back bonds free of anions, the anions apart and the film unpolarised. Then r²SCAN relaxed it for up to about eight steps at one k-point, with the channel's inner planes held, and lined up the two sides by the potentials at their atoms. The insulator's edges are medians over 6 cells of the glass alone, which PET-MAD quenched and r²SCAN relaxed. They are from PBE0 with 1/ε∞ of exact exchange, in one snapshot of PET-MAD's zero-point and 300 K vibrations. The channel's edges are HSE06's at r²SCAN's lattice, with the valence edge raised as spin–orbit coupling raises r²SCAN's. The code is our DFT code, but for the channel's lattice and spin–orbit shift and the glass's ε∞, which are VASP's.", "check_against_measurements": {"summary": "This method failed its check, against internal photoemission from one group on 12 channels and photoemission from seven groups on silicon. Between channels, a change in the insulator's conduction edge over the channel's valence edge was 0.68 eV off (root mean square), where 0.5 was allowed and predicting no change gives 0.70. A change of insulator was 0.69 eV off for electrons, against 0.64, and 0.87 for holes, against 0.92. Without silica, both were about twice as far off as predicting no change. Against internal photoemission, the conduction edges of insulators other than silica lay 0.5 eV too low on silicon, on average, and 0.5 eV too high on germanium. Barriers for holes were 0.7 eV too high on average, and Al₂O₃'s and HfO₂'s on silicon 0.9 to 2.3 eV too high. Nine of the alloy channels weren't compared, SiGe among them. The channel's gap, which the barrier for electrons subtracts, is unchecked, as are the density, the permittivity and the bonds.", "properties": {}}, "caveats": ["The potential feels no long-range field, and it sets where the ions near the interface end up, and so the interface's dipole. Melting eight pairs again in r²SCAN moved their mean barriers by up to 0.7 eV, and the standard errors leave that out.", "A stack has a gap if r²SCAN gives it over 0.3 eV at its one k-point. The others are averaged in, and the mean is unsound if they are the majority.", "By our own rule, a cell is partly crystallised if its cations' strongest Bragg peak is over half a perfect crystal's. Glassy ones have 0.15 to 0.4 of it, and some lie between.", "The hybrid's gaps of these glasses can miss those of real films by about 2 eV either way. Silica's is 9.9 eV against a measured 8.9 (Afanas'ev and Stesmans, 2000)."], "this_stack": {"electron_barrier_ev": 2.553, "hole_barrier_ev": 3.896, "r2scan_gap_at_one_k_point_ev": 1.789}, "mean_of_all_stacks": {"electron_barrier_ev": 2.525, "hole_barrier_ev": 3.926, "percent_with_a_gap": 100.0}, "partly_crystallised": false, "strongest_bragg_peak_of_the_cations": 0.143, "mean_atom_of_the_channel_faces": {"bonds_to_insulator_anions": 2.062, "bonds_to_insulator_cations": 0.125, "bonds_along_the_face": 0.0, "share_with_under_four_bonds": 0.062}, "largest_force_left_ev_angstrom": 0.097, "quench_ps": 13.8, "structure_from_learned_potential": {"lattice_angstrom": [[11.771, 0.0, 0.0], [0.0, 11.771, 0.0], [0.0, 0.0, 33.497]], "sites_fractional": [["Al", 0.9958, 0.9763, 0.444], ["In", 0.2746, 0.275, 0.4247], ["Al", 0.0015, 0.5167, 0.4294], ["In", 0.2355, 0.7504, 0.4395], ["Al", 0.5193, 0.0018, 0.449], ["In", 0.7054, 0.2277, 0.4527], ["Al", 0.4543, 0.4909, 0.4612], ["In", 0.7914, 0.7739, 0.4205], ["As", 0.1207, 0.3909, 0.3868], ["As", 0.402, 0.116, 0.3977], ["As", 0.1185, 0.885, 0.3923], ["As", 0.3926, 0.6277, 0.4034], ["As", 0.5991, 0.3742, 0.4033], ["As", 0.8798, 0.1279, 0.4051], ["As", 0.6192, 0.8891, 0.3956], ["As", 0.89, 0.6198, 0.3801], ["Al", 0.9977, 0.2496, 0.3536], ["In", 0.2582, 0.0068, 0.3511], ["Al", 0.0092, 0.7573, 0.3478], ["In", 0.2642, 0.5162, 0.3498], ["Al", 0.5068, 0.251, 0.3535], ["In", 0.7586, 0.014, 0.3523], ["Al", 0.504, 0.7532, 0.354], ["In", 0.7342, 0.4837, 0.3524], ["As", 0.1142, 0.125, 0.3075], ["As", 0.3858, 0.375, 0.3075], ["As", 0.1142, 0.625, 0.3075], ["As", 0.3858, 0.875, 0.3075], ["As", 0.6142, 0.125, 0.3075], ["As", 0.8858, 0.375, 0.3075], ["As", 0.6142, 0.625, 0.3075], ["As", 0.8858, 0.875, 0.3075], ["Al", 0.0, 0.0, 0.2635], ["In", 0.25, 0.25, 0.2635], ["Al", 0.0, 0.5, 0.2635], ["In", 0.25, 0.75, 0.2635], ["Al", 0.5, 0.0, 0.2635], ["In", 0.75, 0.25, 0.2635], ["Al", 0.5, 0.5, 0.2635], ["In", 0.75, 0.75, 0.2635], ["As", 0.1142, 0.375, 0.2196], ["As", 0.3858, 0.125, 0.2196], ["As", 0.1142, 0.875, 0.2196], ["As", 0.3858, 0.625, 0.2196], ["As", 0.6142, 0.375, 0.2196], ["As", 0.8858, 0.125, 0.2196], ["As", 0.6142, 0.875, 0.2196], ["As", 0.8858, 0.625, 0.2196], ["Al", 0.0, 0.25, 0.1757], ["In", 0.25, 0.0, 0.1757], ["Al", 0.0, 0.75, 0.1757], ["In", 0.25, 0.5, 0.1757], ["Al", 0.5, 0.25, 0.1757], ["In", 0.75, 0.0, 0.1757], ["Al", 0.5, 0.75, 0.1757], ["In", 0.75, 0.5, 0.1757], ["As", 0.1142, 0.125, 0.1318], ["As", 0.3858, 0.375, 0.1318], ["As", 0.1142, 0.625, 0.1318], ["As", 0.3858, 0.875, 0.1318], ["As", 0.6142, 0.125, 0.1318], ["As", 0.8858, 0.375, 0.1318], ["As", 0.6142, 0.625, 0.1318], ["As", 0.8858, 0.875, 0.1318], ["Al", 0.0015, 0.0024, 0.0884], ["In", 0.2414, 0.2602, 0.0866], ["Al", 0.997, 0.5036, 0.0901], ["In", 0.2508, 0.7495, 0.088], ["Al", 0.504, 0.9986, 0.0897], ["In", 0.7496, 0.2489, 0.0854], ["Al", 0.5029, 0.4973, 0.0849], ["In", 0.7434, 0.7511, 0.0871], ["As", 0.0978, 0.3854, 0.043], ["As", 0.3882, 0.1258, 0.05], ["As", 0.112, 0.8769, 0.0446], ["As", 0.3897, 0.6334, 0.0418], ["As", 0.6134, 0.3668, 0.0384], ["As", 0.9001, 0.1297, 0.0419], ["As", 0.6079, 0.8781, 0.0421], ["As", 0.8818, 0.6197, 0.0464], ["Al", 0.0077, 0.247, 0.988], ["In", 0.2803, 0.9785, 0.0086], ["Al", 0.9787, 0.7597, 0.004], ["In", 0.2208, 0.534, 0.0052], ["Al", 0.489, 0.2289, 0.9971], ["In", 0.7775, 0.9784, 0.0061], ["Al", 0.4778, 0.7742, 0.9933], ["In", 0.7793, 0.4735, 0.9989], ["O", 0.1873, 0.1878, 0.5258], ["O", 0.026, 0.9311, 0.6922], ["O", 0.0646, 0.6395, 0.4497], ["O", 0.5748, 0.2881, 0.5812], ["O", 0.3349, 0.7042, 0.8979], ["Si", 0.6851, 0.8356, 0.7606], ["O", 0.6061, 0.1372, 0.7436], ["O", 0.7576, 0.204, 0.7975], ["O", 0.2667, 0.6768, 0.8222], ["O", 0.1517, 0.2383, 0.9756], ["O", 0.7545, 0.8544, 0.8003], ["O", 0.5423, 0.1795, 0.8162], ["O", 0.3744, 0.3627, 0.4678], ["Y", 0.6391, 0.1356, 0.5499], ["Si", 0.1756, 0.5532, 0.733], ["O", 0.5922, 0.3525, 0.7634], ["O", 0.2458, 0.078, 0.6753], ["O", 0.4375, 0.9013, 0.4756], ["O", 0.2017, 0.9786, 0.7418], ["Y", 0.0971, 0.1208, 0.7116], ["O", 0.704, 0.7209, 0.871], ["Si", 0.0236, 0.7407, 0.4806], ["O", 0.8649, 0.6423, 0.7729], ["O", 0.5686, 0.1383, 0.9682], ["Si", 0.6288, 0.2237, 0.7812], ["Si", 0.6001, 0.6622, 0.7024], ["O", 0.2851, 0.5317, 0.9486], ["O", 0.9496, 0.6819, 0.516], ["O", 0.1843, 0.248, 0.7467], ["Y", 0.184, 0.5134, 0.8213], ["Y", 0.7741, 0.8106, 0.922], ["Y", 0.088, 0.836, 0.747], ["O", 0.59, 0.9866, 0.6863], ["Si", 0.6587, 0.648, 0.4957], ["O", 0.3946, 0.7467, 0.5366], ["O", 0.1033, 0.2805, 0.6615], ["Y", 0.2918, 0.9074, 0.9103], ["O", 0.601, 0.0867, 0.8887], ["O", 0.5592, 0.3744, 0.6687], ["O", 0.8766, 0.8442, 0.9805], ["O", 0.7597, 0.8788, 0.7217], ["Y", 0.7126, 0.5145, 0.7682], ["O", 0.2518, 0.2413, 0.9024], ["Y", 0.2679, 0.3888, 0.5233], ["O", 0.7521, 0.6621, 0.4631], ["Si", 0.2892, 0.8158, 0.6431], ["Y", 0.6474, 0.4305, 0.5498], ["O", 0.3703, 0.859, 0.9742], ["Si", 0.5993, 0.5863, 0.9444], ["O", 0.935, 0.1309, 0.6469], ["O", 0.9664, 0.9419, 0.6129], ["O", 0.3085, 0.2662, 0.581], ["Si", 0.8632, 0.4171, 0.6371], ["O", 0.9361, 0.3274, 0.6115], ["Si", 0.259, 0.59, 0.906], ["O", 0.5008, 0.5449, 0.5626], ["O", 0.7893, 0.0829, 0.5851], ["O", 0.3293, 0.336, 0.6768], ["O", 0.3891, 0.1018, 0.8679], ["O", 0.2802, 0.0673, 0.9534], ["O", 0.6876, 0.5524, 0.6924], ["O", 0.9383, 0.1233, 0.8558], ["O", 0.289, 0.0403, 0.5742], ["Si", 0.363, 0.7385, 0.848], ["O", 0.3218, 0.8614, 0.6875], ["O", 0.6448, 0.7033, 0.7476], ["O", 0.4912, 0.6938, 0.8389], ["O", 0.7352, 0.4559, 0.6184], ["O", 0.726, 0.9941, 0.945], ["Y", 0.4334, 0.4236, 0.7244], ["Si", 0.0545, 0.7197, 0.9232], ["Y", 0.4509, 0.2568, 0.6259], ["O", 0.5091, 0.2887, 0.8833], ["O", 0.7349, 0.5796, 0.9519], ["Si", 0.6904, 0.8947, 0.6797], ["Si", 0.2239, 0.1604, 0.5713], ["O", 0.3814, 0.8745, 0.6134], ["O", 0.8676, 0.9097, 0.8735], ["O", 0.7401, 0.2192, 0.9307], ["Si", 0.0319, 0.8732, 0.6485], ["O", 0.972, 0.2596, 0.514], ["Si", 0.1288, 0.2283, 0.79], ["Si", 0.2044, 0.3817, 0.6648], ["O", 0.9383, 0.8398, 0.4596], ["O", 0.5713, 0.9149, 0.7603], ["O", 0.1438, 0.7986, 0.4907], ["Y", 0.4265, 0.4097, 0.9168], ["Si", 0.951, 0.5427, 0.7865], ["Si", 0.0764, 0.1835, 0.4946], ["O", 0.8695, 0.431, 0.7859], ["O", 0.1017, 0.44, 0.5207], ["O", 0.971, 0.7479, 0.6535], ["O", 0.9283, 0.7152, 0.9055], ["O", 0.0186, 0.1432, 0.7793], ["O", 0.2832, 0.4979, 0.7575], ["Si", 0.8691, 0.6061, 0.5436], ["O", 0.4835, 0.5955, 0.7086], ["Si", 0.679, 0.4352, 0.665], ["Y", 0.905, 0.291, 0.8305], ["O", 0.4904, 0.0846, 0.605], ["Si", 0.8599, 0.0279, 0.6207], ["O", 0.1772, 0.0405, 0.8811], ["O", 0.0963, 0.6265, 0.6043], ["Si", 0.8663, 0.2723, 0.9296], ["Y", 0.8843, 0.7458, 0.8355], ["Si", 0.6049, 0.6346, 0.8566], ["Si", 0.019, 0.2254, 0.6266], ["Si", 0.2607, 0.2039, 0.9499], ["O", 0.3573, 0.8723, 0.8531], ["Si", 0.4784, 0.8389, 0.516], ["O", 0.7984, 0.3681, 0.6774], ["O", 0.2811, 0.5707, 0.566], ["O", 0.039, 0.0563, 0.4844], ["O", 0.7749, 0.948, 0.6475], ["O", 0.6283, 0.7685, 0.6724], ["Si", 0.5439, 0.0211, 0.7307], ["Y", 0.8759, 0.0154, 0.8103], ["Si", 0.5121, 0.1667, 0.8631], ["O", 0.0838, 0.3402, 0.8145], ["Y", 0.9992, 0.0168, 0.9012], ["O", 0.5266, 0.4878, 0.965], ["Si", 0.4116, 0.985, 0.5871], ["O", 0.1031, 0.1669, 0.5952], ["O", 0.606, 0.086, 0.4792], ["O", 0.2259, 0.1817, 0.8216], ["O", 0.8893, 0.3449, 0.8911], ["O", 0.0024, 0.5819, 0.8292], ["Si", 0.3969, 0.6093, 0.5419], ["O", 0.2944, 0.6769, 0.6366], ["O", 0.5676, 0.7186, 0.9568], ["O", 0.1105, 0.8467, 0.9188], ["O", 0.1278, 0.6223, 0.8996], ["O", 0.731, 0.6133, 0.5368], ["O", 0.1607, 0.8539, 0.6327], ["O", 0.5824, 0.5341, 0.4872], ["O", 0.3735, 0.2769, 0.9664], ["O", 0.4936, 0.9421, 0.5493], ["O", 0.9881, 0.8692, 0.7992], ["O", 0.6962, 0.2814, 0.5129], ["O", 0.8824, 0.6516, 0.5887], ["Si", 0.9759, 0.399, 0.5092], ["O", 0.2955, 0.4905, 0.8749], ["O", 0.9343, 0.437, 0.4655], ["O", 0.1328, 0.2541, 0.4596], ["Si", 0.2248, 0.5843, 0.6098], ["O", 0.0647, 0.6827, 0.971], ["O", 0.4106, 0.0407, 0.7275], ["Si", 0.9735, 0.6403, 0.6242], ["O", 0.5932, 0.7664, 0.5064], ["O", 0.0663, 0.52, 0.7611], ["Si", 0.2569, 0.143, 0.8659], ["O", 0.9397, 0.5252, 0.6483], ["O", 0.8872, 0.4675, 0.5407], ["O", 0.5617, 0.5642, 0.897], ["O", 0.1568, 0.4798, 0.693], ["Si", 0.2979, 0.9887, 0.7066], ["O", 0.9566, 0.1691, 0.9429], ["O", 0.2212, 0.4512, 0.6231], ["O", 0.1697, 0.6862, 0.7266], ["O", 0.6559, 0.5487, 0.8244], ["O", 0.3621, 0.5525, 0.4992], ["Si", 0.6565, 0.1097, 0.9325], ["O", 0.893, 0.3464, 0.9721]]}, "structure_after_r2scan": {"lattice_angstrom": [[11.771, 0.0, 0.0], [0.0, 11.771, 0.0], [0.0, 0.0, 33.497]], "sites_fractional": [["Al", 0.9916, 0.97, 0.4461], ["In", 0.2678, 0.2625, 0.4273], ["Al", 0.9962, 0.5144, 0.4287], ["In", 0.2302, 0.7431, 0.4394], ["Al", 0.5193, 0.9952, 0.4481], ["In", 0.7052, 0.2218, 0.4518], ["Al", 0.4489, 0.479, 0.4602], ["In", 0.7883, 0.7672, 0.4206], ["As", 0.1205, 0.3859, 0.39], ["As", 0.4013, 0.1126, 0.398], ["As", 0.116, 0.8822, 0.3933], ["As", 0.3895, 0.6242, 0.404], ["As", 0.5953, 0.3695, 0.4039], ["As", 0.8782, 0.1236, 0.4058], ["As", 0.6181, 0.8824, 0.3954], ["As", 0.8879, 0.6175, 0.3789], ["Al", 0.9971, 0.2477, 0.3544], ["In", 0.2556, 0.0045, 0.3517], ["Al", 0.0082, 0.7562, 0.3479], ["In", 0.26, 0.5121, 0.3507], ["Al", 0.5035, 0.2482, 0.3535], ["In", 0.7563, 0.0107, 0.3525], ["Al", 0.5008, 0.7494, 0.3538], ["In", 0.7305, 0.4811, 0.3528], ["As", 0.1142, 0.125, 0.3075], ["As", 0.3858, 0.375, 0.3075], ["As", 0.1142, 0.625, 0.3075], ["As", 0.3858, 0.875, 0.3075], ["As", 0.6142, 0.125, 0.3075], ["As", 0.8858, 0.375, 0.3075], ["As", 0.6142, 0.625, 0.3075], ["As", 0.8858, 0.875, 0.3075], ["Al", 0.0, 0.0, 0.2635], ["In", 0.25, 0.25, 0.2635], ["Al", 0.0, 0.5, 0.2635], ["In", 0.25, 0.75, 0.2635], ["Al", 0.5, 0.0, 0.2635], ["In", 0.75, 0.25, 0.2635], ["Al", 0.5, 0.5, 0.2635], ["In", 0.75, 0.75, 0.2635], ["As", 0.1142, 0.375, 0.2196], ["As", 0.3858, 0.125, 0.2196], ["As", 0.1142, 0.875, 0.2196], ["As", 0.3858, 0.625, 0.2196], ["As", 0.6142, 0.375, 0.2196], ["As", 0.8858, 0.125, 0.2196], ["As", 0.6142, 0.875, 0.2196], ["As", 0.8858, 0.625, 0.2196], ["Al", 0.0, 0.25, 0.1757], ["In", 0.25, 0.0, 0.1757], ["Al", 0.0, 0.75, 0.1757], ["In", 0.25, 0.5, 0.1757], ["Al", 0.5, 0.25, 0.1757], ["In", 0.75, 0.0, 0.1757], ["Al", 0.5, 0.75, 0.1757], ["In", 0.75, 0.5, 0.1757], ["As", 0.1142, 0.125, 0.1318], ["As", 0.3858, 0.375, 0.1318], ["As", 0.1142, 0.625, 0.1318], ["As", 0.3858, 0.875, 0.1318], ["As", 0.6142, 0.125, 0.1318], ["As", 0.8858, 0.375, 0.1318], ["As", 0.6142, 0.625, 0.1318], ["As", 0.8858, 0.875, 0.1318], ["Al", 0.0025, 0.0008, 0.0878], ["In", 0.2418, 0.2585, 0.0871], ["Al", 0.9984, 0.5017, 0.0893], ["In", 0.2515, 0.7481, 0.0879], ["Al", 0.5051, 0.997, 0.0892], ["In", 0.7503, 0.2477, 0.0853], ["Al", 0.5045, 0.4953, 0.0848], ["In", 0.7444, 0.7494, 0.0871], ["As", 0.0976, 0.3786, 0.0422], ["As", 0.3862, 0.1224, 0.0497], ["As", 0.111, 0.8725, 0.0435], ["As", 0.3912, 0.6312, 0.0413], ["As", 0.6118, 0.3616, 0.0372], ["As", 0.8995, 0.1267, 0.0409], ["As", 0.6073, 0.8735, 0.0411], ["As", 0.8802, 0.6168, 0.0454], ["Al", 0.0054, 0.2415, 0.9869], ["In", 0.2807, 0.9729, 0.0079], ["Al", 0.9778, 0.7548, 0.0028], ["In", 0.2258, 0.5246, 0.0057], ["Al", 0.4861, 0.2201, 0.9962], ["In", 0.7773, 0.9732, 0.0051], ["Al", 0.4774, 0.7699, 0.9919], ["In", 0.778, 0.4694, 0.9979], ["O", 0.1832, 0.1809, 0.523], ["O", 0.0239, 0.9159, 0.6932], ["O", 0.0608, 0.6351, 0.4497], ["O", 0.5667, 0.2724, 0.5791], ["O", 0.3302, 0.6941, 0.896], ["Si", 0.6818, 0.8177, 0.7595], ["O", 0.6093, 0.1173, 0.7432], ["O", 0.7568, 0.1884, 0.797], ["O", 0.2627, 0.6659, 0.8197], ["O", 0.1483, 0.2328, 0.9734], ["O", 0.7503, 0.8382, 0.7992], ["O", 0.54, 0.1641, 0.815], ["O", 0.3711, 0.3494, 0.4704], ["Y", 0.6409, 0.1243, 0.5477], ["Si", 0.1705, 0.5391, 0.7311], ["O", 0.5919, 0.3345, 0.7622], ["O", 0.2437, 0.0639, 0.6742], ["O", 0.4414, 0.8908, 0.4744], ["O", 0.2036, 0.9659, 0.7408], ["Y", 0.0951, 0.1064, 0.7111], ["O", 0.7, 0.7106, 0.8698], ["Si", 0.0192, 0.7355, 0.4808], ["O", 0.8581, 0.6264, 0.7727], ["O", 0.5627, 0.1275, 0.967], ["Si", 0.6283, 0.2064, 0.7804], ["Si", 0.5991, 0.6438, 0.701], ["O", 0.2824, 0.5221, 0.9474], ["O", 0.9433, 0.6764, 0.5156], ["O", 0.1852, 0.2341, 0.7453], ["Y", 0.1807, 0.5014, 0.8203], ["Y", 0.77, 0.7994, 0.9219], ["Y", 0.0925, 0.8229, 0.7489], ["O", 0.588, 0.9684, 0.6853], ["Si", 0.6558, 0.6329, 0.4944], ["O", 0.3933, 0.7368, 0.5345], ["O", 0.1027, 0.2666, 0.6587], ["Y", 0.2873, 0.8982, 0.9094], ["O", 0.5997, 0.0801, 0.8879], ["O", 0.5577, 0.3547, 0.6683], ["O", 0.8773, 0.8399, 0.9782], ["O", 0.7566, 0.861, 0.7207], ["Y", 0.7075, 0.4982, 0.7682], ["O", 0.2499, 0.2334, 0.901], ["Y", 0.2729, 0.3815, 0.5264], ["O", 0.743, 0.6465, 0.4598], ["Si", 0.2855, 0.8023, 0.6425], ["Y", 0.6377, 0.4174, 0.5489], ["O", 0.369, 0.853, 0.9724], ["Si", 0.5952, 0.5793, 0.9433], ["O", 0.9343, 0.1153, 0.6459], ["O", 0.9638, 0.9247, 0.6133], ["O", 0.3042, 0.2501, 0.5805], ["Si", 0.8603, 0.3993, 0.6353], ["O", 0.9337, 0.3104, 0.6095], ["Si", 0.2551, 0.5799, 0.9049], ["O", 0.4867, 0.5272, 0.5616], ["O", 0.7879, 0.0678, 0.5846], ["O", 0.3262, 0.3254, 0.6742], ["O", 0.387, 0.0912, 0.8676], ["O", 0.2768, 0.0599, 0.9522], ["O", 0.6869, 0.5336, 0.6913], ["O", 0.9378, 0.11, 0.8547], ["O", 0.2865, 0.0264, 0.5696], ["Si", 0.3567, 0.7293, 0.8464], ["O", 0.3237, 0.849, 0.6862], ["O", 0.6423, 0.6854, 0.7461], ["O", 0.4866, 0.6877, 0.8376], ["O", 0.7308, 0.437, 0.6172], ["O", 0.7237, 0.9853, 0.9436], ["Y", 0.4278, 0.4068, 0.7235], ["Si", 0.0502, 0.7098, 0.9219], ["Y", 0.4477, 0.239, 0.6251], ["O", 0.5048, 0.2816, 0.8805], ["O", 0.7314, 0.5746, 0.9503], ["Si", 0.6884, 0.8766, 0.6786], ["Si", 0.22, 0.1463, 0.5683], ["O", 0.3729, 0.8595, 0.6108], ["O", 0.8637, 0.8984, 0.872], ["O", 0.7357, 0.2116, 0.9315], ["Si", 0.0275, 0.8571, 0.6496], ["O", 0.9728, 0.2523, 0.5097], ["Si", 0.1291, 0.2148, 0.7887], ["Si", 0.201, 0.3698, 0.662], ["O", 0.9323, 0.8317, 0.4592], ["O", 0.5668, 0.8954, 0.7586], ["O", 0.1389, 0.7938, 0.4909], ["Y", 0.4236, 0.401, 0.9158], ["Si", 0.9469, 0.5283, 0.7851], ["Si", 0.0698, 0.1631, 0.4928], ["O", 0.866, 0.4161, 0.7851], ["O", 0.1099, 0.4252, 0.5119], ["O", 0.9657, 0.7321, 0.654], ["O", 0.9242, 0.7037, 0.9038], ["O", 0.0204, 0.1287, 0.7776], ["O", 0.2777, 0.4835, 0.7556], ["Si", 0.8688, 0.5943, 0.543], ["O", 0.4828, 0.5761, 0.7067], ["Si", 0.6775, 0.4155, 0.6645], ["Y", 0.9037, 0.2766, 0.8296], ["O", 0.4825, 0.0681, 0.6055], ["Si", 0.8579, 0.0118, 0.6201], ["O", 0.1732, 0.0321, 0.8805], ["O", 0.0893, 0.6147, 0.6032], ["Si", 0.8623, 0.2639, 0.9291], ["Y", 0.8798, 0.7308, 0.8351], ["Si", 0.5991, 0.6264, 0.8555], ["Si", 0.0174, 0.2089, 0.6246], ["Si", 0.258, 0.1964, 0.9487], ["O", 0.3464, 0.8629, 0.851], ["Si", 0.4802, 0.8275, 0.5147], ["O", 0.7977, 0.3488, 0.6758], ["O", 0.2715, 0.5672, 0.5638], ["O", 0.0178, 0.0368, 0.4914], ["O", 0.7725, 0.9318, 0.6467], ["O", 0.6279, 0.7497, 0.6709], ["Si", 0.5433, 0.0039, 0.7297], ["Y", 0.8713, 0.9979, 0.8112], ["Si", 0.5092, 0.1573, 0.8622], ["O", 0.0825, 0.3271, 0.8125], ["Y", 0.9952, 0.0063, 0.9014], ["O", 0.5236, 0.4799, 0.9638], ["Si", 0.4068, 0.9706, 0.5853], ["O", 0.0993, 0.15, 0.5925], ["O", 0.6061, 0.079, 0.4786], ["O", 0.2259, 0.1703, 0.8206], ["O", 0.8825, 0.3325, 0.8894], ["O", 0.001, 0.5681, 0.8273], ["Si", 0.3895, 0.6004, 0.54], ["O", 0.2899, 0.6631, 0.636], ["O", 0.5646, 0.7123, 0.9548], ["O", 0.1057, 0.8368, 0.9164], ["O", 0.1239, 0.6124, 0.8982], ["O", 0.7312, 0.5933, 0.5343], ["O", 0.1562, 0.8392, 0.6338], ["O", 0.5755, 0.521, 0.4875], ["O", 0.3711, 0.2689, 0.9649], ["O", 0.4928, 0.9294, 0.5485], ["O", 0.9838, 0.8537, 0.7985], ["O", 0.6955, 0.2733, 0.5125], ["O", 0.8752, 0.6409, 0.5883], ["Si", 0.979, 0.391, 0.5059], ["O", 0.292, 0.481, 0.8735], ["O", 0.9272, 0.4321, 0.4639], ["O", 0.1226, 0.1901, 0.4504], ["Si", 0.2184, 0.5747, 0.6083], ["O", 0.0604, 0.6757, 0.9694], ["O", 0.411, 0.0299, 0.7256], ["Si", 0.9667, 0.6268, 0.6236], ["O", 0.5945, 0.7527, 0.5068], ["O", 0.0598, 0.5062, 0.7584], ["Si", 0.2549, 0.1332, 0.8654], ["O", 0.9345, 0.5089, 0.6463], ["O", 0.9022, 0.4594, 0.5406], ["O", 0.5565, 0.5566, 0.8959], ["O", 0.1531, 0.467, 0.6906], ["Si", 0.2984, 0.9759, 0.7054], ["O", 0.953, 0.1611, 0.9418], ["O", 0.2165, 0.4399, 0.6202], ["O", 0.1662, 0.6724, 0.7248], ["O", 0.6469, 0.5385, 0.8232], ["O", 0.3559, 0.5445, 0.4972], ["Si", 0.6533, 0.1009, 0.9321], ["O", 0.8911, 0.3406, 0.9705]]}, "definitions": "The barrier for holes is the channel's valence edge less the insulator's, and that for electrons is the insulator's conduction edge less the channel's. By our own rule, the glass's valence edge passes over one filled level for every 20 anions, which in oxides usually puts it 0.2 to 0.7 eV under the highest, and with nitrogen can put it further. Its conduction edge passes over up to as many empty levels that are spread over fewer than ten atoms.", "run_times": ["r²SCAN and HSE06 on the channel's crystal in our DFT code (8 atoms): 322 s on 16 vCPUs (Intel Xeon).", "melt, quench and vibrations of the glass with PET-MAD, 6 runs (114 atoms): 1,018 to 1,078 s each on 4 vCPUs (Intel Xeon).", "r²SCAN relaxation of the glass in our DFT code, 6 runs (114 atoms): 362 to 572 s each on 16 vCPUs (AMD EPYC, Intel Xeon).", "levels of the glass in our DFT code, once with HSE06 and twice with dielectric-dependent PBE0, 6 runs (114 atoms): 192 to 746 s each on 16 vCPUs (AMD EPYC, Intel Xeon).", "melt and quench of the insulator on the channel with PET-MAD, 10 runs (251 atoms): 737 to 5,309 s each on 16 vCPUs (AMD EPYC, Intel Xeon).", "r²SCAN relaxation of the stack in our DFT code, 10 runs (251 atoms): 177 to 470 s each on 16 vCPUs (AMD EPYC, Intel Xeon)."]}